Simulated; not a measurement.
{"formula": "Y5Sn", "space_group": "Cmmm", "property": "plasma frequency and Fermi velocity", "method": {"name": "r²SCAN", "program": "The DFT code and BoltzTraP2 26.3.1", "known_error": "In our tests on 28 metals, its plasma frequencies missed the measured ones by 13% in the median and were mostly too high, most of all in the magnets Fe and FeSn, at 1.7 and 2.6 times the measured."}, "notes": ["BoltzTraP2 interpolated the bands from 282 irreducible k-points. The sums over the Fermi surface are at 300 K, without spin–orbit coupling. The plasma frequency is Drude's, unscreened. All electrons are taken to have one mean free path λ, which isn't calculated. Correlations that make electrons heavier are left out.", "These are the figures of the magnetic order that is given, and can change much with that order."], "caution": "The crystal's structure or ground state is in some doubt; see the notes after the results.", "structure": {"cell": {"a": 4.865, "b": 15.28, "c": 4.894}, "sites": [["Y", "2a", 0, 0, 0], ["Y", "4i", 0, 0.335, 0], ["Y", "4j", 0, 0.1578, 0.5], ["Sn", "2c", 0.5, 0, 0.5]], "relaxed_in": "r²SCAN", "starting_structure": "a calculated one from the Alexandria database"}, "values": {"plasma_frequency_eV": 2.31, "rms_fermi_velocity_1e5_m_per_s": 2.58, "resistivity_times_mean_free_path_1e-16_ohm_m2": 25.4, "lowest_plasma_frequency_eV": 1.78, "highest_plasma_frequency_eV": 2.79, "resistivity_times_mean_free_path_along_best_axis_1e-16_ohm_m2": 17.7, "resistivity_times_mean_free_path_along_worst_axis_1e-16_ohm_m2": 43.4}, "ground_state": {"method": "r²SCAN", "program": "dft", "energy_above_hull_meV_per_atom": 114, "magnetic_order": "antiferromagnetic", "kind_of_order_is_decided_in_this_method": false}, "notes_on_the_results": {"notes": ["The plasma frequency is 2.79 eV along c, 2.26 along a and 1.78 along b, with a root mean square of 2.31. On their own k-mesh, these sums have 0.93 states per eV and atom at the Fermi level.", "The resistivity times λ is 17.7 × 10⁻¹⁶ Ω m² along c, 25.8 along a and 43.4 along b, with a harmonic mean of 25.4.", "The remaining notes are on the crystal's structure and ground state.", "The magnetic order is undecided, since the lowest states are too close to rank with confidence. DFT often gives a metal weak moments that the real one lacks, so this one's may not be real."]}, "run_times": {"this_property": ["r²SCAN single point with band energies, 5 runs (12 atoms, 240 k-points, spin-polarised): from 28 s (bands at 48 k-points) to 54 s (bands at 320 k-points) on 16 vCPUs (AMD EPYC), summing to 3.2 min.", "BoltzTraP2, band interpolation and Boltzmann transport, 3 runs (12 atoms, 20 bands): from 3 s (48 irreducible k-points) to 4 s (282 irreducible k-points) on 4 vCPUs (AMD EPYC), summing to 10 s.", "Together these used 51 vCPU-minutes."]}}